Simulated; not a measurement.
{"formula": "Cu3CoS4", "space_group": "I-42m", "property": "electric field gradients and quadrupole couplings", "method": {"name": "r²SCAN", "program": "dft", "known_error": "In our tests on 74 crystals, none a known magnet or with a U, 83 quadrupole couplings lay typically 10% from the measured ones, but small ones can be far off, and in four salts with nearly degenerate d orbitals Fe's Mössbauer splittings were mostly 1.6 to 3 times too large."}, "notes": ["The gradients are for atoms at rest. Vzz is the tensor's principal value of largest size. A coupling is the size of eQVzz/h, for the isotope's tabulated quadrupole moment Q (Stone, IAEA, INDC(NDS)-0833, 2021). A site's number counts its element's sites in the structure's order.", "The gradients are those of the magnetic state, whose order, uneven filling of the orbitals or slight distortion can give a site a gradient or an asymmetry that the structure's symmetry forbids. Where it makes a site's atoms differ, the largest is given. An NQR line leaves out the hyperfine field of that order, which would split it.", "The remaining notes are on the crystal's structure and ground state.", "Without a U, r²SCAN can turn an insulating sulfide or selenide with moments into a metal, as r²SCAN did GaV₄S₈ in our tests, though most such metals had no gap in HSE06 either.", "r²SCAN can give a metal moments that are too large, or that the real one lacks, and can choose the wrong order."], "caution": "Some of these results are doubtful; see the notes after them.", "structure": {"cell": {"a": 5.16, "c": 10.301}, "sites": [["Cu", "2a", 0, 0, 0], ["Cu", "4d", 0, 0.5, 0.25], ["Co", "2b", 0, 0, 0.5], ["S", "8i", 0.2442, 0.2442, 0.3776]], "relaxed_in": "r²SCAN", "starting_structure": "a calculated one from the Alexandria database"}, "values": {"sites": {"Cu1": {"Vzz_1e21_V_per_m2": 1.09, "asymmetry": 0.0, "Vzz_axis": "along c", "isotope": "63Cu", "quadrupole_coupling_size_MHz": 5.77, "highest_NQR_line_MHz": 2.89}, "Cu2": {"Vzz_1e21_V_per_m2": -0.27, "asymmetry": 0.0, "Vzz_axis": "along c", "isotope": "63Cu", "quadrupole_coupling_size_MHz": 1.45, "highest_NQR_line_MHz": 0.723}, "Co": {"Vzz_1e21_V_per_m2": -1.53, "asymmetry": 0.0, "isotope": "59Co", "quadrupole_coupling_size_MHz": 15.5, "highest_NQR_line_MHz": 3.32}, "S": {"Vzz_1e21_V_per_m2": -0.57, "asymmetry": 0.77, "isotope": "33S", "quadrupole_coupling_size_MHz": 0.958, "highest_NQR_line_MHz": 0.524}}}, "ground_state": {"method": "r²SCAN", "program": "dft", "energy_above_hull_meV_per_atom": 37, "magnetic_order": "ferromagnetic"}, "notes_on_the_results": {"notes": ["At Cu2, a coarser mesh of k-points changes the gradient by 7%.", "By Löwdin's projections, Cu1's d orbitals hold 9.61 electrons, and dxy + dx²−y² − (dxz + dyz)/2 − dz² is −0.01, with z along the axis of Vzz; Cu2's d orbitals hold 9.61 electrons, and dxy + dx²−y² − (dxz + dyz)/2 − dz² is 0.00, with z along the axis of Vzz. These counts move charge from anions to cations, so they compare only between sites with like neighbours, and to about 0.03 electron. A positive imbalance makes Vzz more positive, but uneven p orbitals, which aren't counted, often outweigh it.", "At Co and S, a coarser mesh of k-points may change the gradient by up to a quarter, or by 0.04 × 10²¹ V/m² where it is small."]}, "run_times": {"this_property": ["r²SCAN single point with electric field gradients, 2 runs (8 atoms, spin-polarised): 57 s (1,600 k-points) and 80 s (3,200 k-points) on 16 vCPUs (AMD EPYC).", "r²SCAN single point (8 atoms, 1,024 k-points, spin-polarised): 39 s on 16 vCPUs (Intel Xeon).", "Together these used 47 vCPU-minutes."]}}